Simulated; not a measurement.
{"material": "amorphous Ge₃₆As₁₆Te₃₁Se₁₇", "nominal_atomic_percent": {"As": 16.0, "Ge": 36.0, "Se": 17.0, "Te": 31.0}, "how_its_cells_were_made": "A learned potential (a NEP) cooled 6 melts of about 100 atoms (starting temperature 1200 K) at 0.7 K/ps, under 0.3 GPa, and another, PET-MAD, annealed them. VASP, in r²SCAN+rVV10 without spin, then relaxed each glass's atoms and volume at 0 K. The melts were cooled under a load, which was chosen to bring six trial glasses near their measured densities. So fast a quench leaves more disorder than a real glass has, and the composition may really crystallise or unmix.", "cell": "Number 4 of 6. One cell's values scatter about the glass's.", "atoms_in_the_cell": {"As": 16, "Ge": 36, "Se": 17, "Te": 31}, "structure": {"method": "A learned potential's quench, last relaxed in r²SCAN+rVV10 by our DFT code.", "cubic_cell_side_angstrom": 14.371, "positions_angstrom": {"As": [[4.06, 9.73, 6.59], [3.26, 8.55, 8.59], [11.37, 9.24, 4.91], [7.29, 9.28, 4.43], [14.3, 2.98, 7.06], [4.35, 6.57, 4.16], [5.85, 3.53, 8.7], [13.83, 3.2, 11.17], [6.46, 1.21, 8.42], [13.22, 0.33, 3.18], [3.44, 12.65, 7.84], [1.97, 13.62, 3.26], [0.28, 11.72, 0.45], [14.2, 12.4, 2.84], [9.06, 5.98, 5.15], [8.41, 11.0, 13.43]], "Ge": [[4.38, 8.73, 12.62], [10.89, 6.06, 11.74], [9.61, 8.22, 1.16], [1.55, 1.4, 4.89], [0.22, 4.36, 9.06], [12.68, 9.76, 11.58], [10.56, 0.55, 7.05], [8.98, 3.7, 4.28], [5.57, 11.03, 2.07], [3.68, 3.31, 9.88], [0.04, 11.14, 8.02], [7.96, 7.95, 11.71], [11.96, 9.35, 0.54], [11.14, 2.43, 0.85], [0.94, 6.65, 11.92], [11.42, 3.69, 11.35], [0.14, 1.89, 1.75], [12.27, 4.28, 6.53], [1.37, 7.81, 7.19], [6.86, 0.95, 10.89], [7.23, 12.11, 11.56], [5.51, 11.39, 7.66], [5.56, 8.03, 5.75], [5.28, 4.61, 12.88], [5.36, 4.52, 6.34], [2.93, 14.01, 1.03], [11.17, 6.85, 4.2], [7.0, 0.6, 0.05], [9.37, 11.76, 7.39], [13.04, 0.92, 7.76], [3.73, 7.18, 0.19], [10.14, 5.12, 7.63], [5.9, 0.01, 3.7], [1.82, 10.3, 9.58], [7.73, 4.76, 10.07], [4.14, 0.6, 7.76]], "Se": [[1.84, 2.98, 2.99], [0.27, 9.66, 6.13], [11.35, 0.19, 1.69], [11.38, 6.67, 1.88], [13.08, 3.71, 1.22], [6.97, 2.85, 5.12], [6.46, 6.53, 7.37], [5.58, 13.85, 12.35], [2.44, 5.2, 9.24], [9.74, 9.9, 11.81], [2.41, 1.49, 9.09], [3.95, 1.54, 5.56], [8.99, 6.17, 13.16], [10.8, 1.93, 12.9], [1.66, 6.08, 14.27], [5.35, 5.41, 0.72], [13.13, 5.67, 4.82]], "Te": [[9.85, 3.0, 9.28], [12.88, 6.83, 13.17], [7.52, 3.22, 12.32], [13.37, 0.76, 10.37], [3.63, 8.51, 2.51], [10.39, 10.38, 2.79], [7.58, 13.01, 1.77], [0.07, 9.28, 1.48], [4.05, 12.26, 4.11], [6.71, 9.01, 14.06], [5.16, 6.58, 11.17], [9.15, 9.11, 6.41], [4.78, 1.45, 1.45], [12.3, 11.79, 13.55], [11.01, 12.8, 5.54], [1.08, 9.52, 11.97], [7.7, 7.08, 3.03], [0.46, 13.52, 6.89], [13.74, 6.84, 8.63], [3.81, 11.74, 0.13], [9.01, 13.83, 10.72], [6.66, 10.26, 9.71], [2.04, 6.13, 5.3], [12.17, 11.26, 9.27], [0.97, 0.57, 13.96], [3.49, 2.83, 12.42], [3.05, 12.41, 10.39], [7.14, 12.5, 5.99], [10.26, 7.15, 9.43], [11.14, 2.36, 5.02], [8.84, 3.42, 1.67]]}}, "density": {"method": "The volume that VASP's r²SCAN+rVV10 gave after the learned potential's quench.", "known_error": "It was about 4% under the measured density in 32 chalcogenide glasses and films.", "g_per_cm3": 5.1}, "thermal_conductivity": {"method": "Calculated by the harmonic theory of Allen and Feldman, in r²SCAN+rVV10 without spin, by our plane-wave PAW DFT code. That relaxed the cell's atoms again at its volume, to 0.003 eV/Å, and found its force constants by perturbation theory, at 300 eV and Γ. They were interpolated to 4×4×4 wavevectors, with the long-ranged forces of the Born charges. A mode's diffusivity sums its couplings to the others by the heat flux, and we gave that sum's delta function a Gaussian's standard deviation of 0.37 meV, which is four spacings of the lower half of the modes. The modes have Bose–Einstein statistics, and the structure is frozen at every temperature. Anharmonicity, the long free paths of sound waves, any electrons' heat and a film's interfaces are left out.", "known_error": "It usually reads low, and it failed its check on changes. For about 35 chalcogenide glasses and films at room temperature, it gave a median of about 0.75 of the measured value, and 0.6 to 1.15 for eight in ten. Most bulk selenides read about 0.7, as did Ge₂Sb₂Te₅, the best-measured film, while one laboratory's films and two Te-rich glasses mostly read high. It followed the changes among bulk Ge–Ga–Se glasses, but among like tellurides it did worse than assuming none. Other temperatures are unchecked, and many such glasses soften or crystallise below 600 K.", "at_300_k_w_per_m_k": 0.152, "along_x_y_and_z_at_300_k_w_per_m_k": [0.162, 0.155, 0.139], "by_temperature_w_per_m_k": {"100 K": 0.14, "150 K": 0.147, "200 K": 0.15, "250 K": 0.151, "300 K": 0.152, "400 K": 0.153, "500 K": 0.153, "600 K": 0.153}}, "dielectric_response": {"method": "Perturbation theory in r²SCAN+rVV10 by our DFT code, on one shifted k-point, with the ions' part from the harmonic modes at Γ. One soft mode can dominate that part in a cell.", "known_error": "These weren't checked against measurements, and defect levels in a quenched cell's gap can inflate them. In 99 chalcogenide cells the electronic constant was a median 6% above that of a method in VASP, and the static one 9%. In this cell, the program warned that the k-points may be too few for this response.", "electronic_dielectric_constant": 13.5, "static_dielectric_constant": 20.1, "mean_born_charges_e": {"As": 0.12, "Ge": 2.1, "Se": -1.9, "Te": -1.46}}, "run_times": ["r²SCAN+rVV10 relaxation, perturbation theory with a field and Allen–Feldman sums in our DFT code (100 atoms): 1,030 s on 16 vCPUs (AMD EPYC)."]}